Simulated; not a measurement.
{"formula": "Ho2UO6", "space_group": "Immm", "property": "refractive index and optical absorption", "method": {"name": "r²SCAN by independent particles, moved to HSE06's gap, without excitons, local fields, phonons or spin–orbit coupling", "program": "our DFT code", "known_error": "We have no test with 4f electrons held in the core, and in our tests on 54 other crystals with direct gaps over 1.2 eV, it missed the refractive index measured below the gap by 3% on average."}, "notes": ["The onsets share the error of HSE06's gap. In our three tests on gaps that end in an empty f level, HSE06 without spin–orbit coupling lay 0 to 1.1 eV above the measured optical gap.", "Coordinates of k are in the reciprocal axes of the conventional cell.", "The remaining notes are on the crystal's structure and ground state.", "Ho is calculated as trivalent, with its 4f electrons held in the core, so their moment and levels are left out. Its PAW file is pslibrary's, regenerated with an added f projector that was set by agreement with VASP.", "Where empty 5f levels set the gap, that in r²SCAN can be far narrower than a hybrid functional's, and we haven't tested it against measurement.", "With spin–orbit coupling a gap in r²SCAN is usually too narrow, so it needn't be nearer the real one than the gap without.", "The ground state's values with spin–orbit coupling are our DFT code's without it, plus the changes that VASP finds in r²SCAN, since our DFT code can't add it with our PAW files that hold 4f electrons in the core."], "caution": "Some of these results are doubtful; see the notes after them.", "structure": {"cell": {"a": 3.799, "b": 5.292, "c": 11.004}, "sites": [["Ho", "4i", 0, 0, 0.3331], ["U", "2a", 0, 0, 0], ["O", "4h", 0, 0.2654, 0.5], ["O", "8l", 0, 0.2421, 0.1572]], "relaxed_in": "r²SCAN", "starting_structure": "a calculated one from the Alexandria database"}, "values": {"refractive_index_at_long_wavelengths": 2.27, "electronic_permittivity": 5.17, "refractive_index_at_589_nm": 2.37, "refractive_index_at_589_nm_by_polarisation": {"along a": 2.36, "along b": 2.35, "along c": 2.41}, "birefringence_at_long_wavelengths": 0.055, "birefringence_at_589_nm": 0.06, "abbe_number": 17, "onset_of_direct_absorption_at_1_per_μm_eV": 3.78, "onset_above_band_gap_eV": 0.73, "onset_of_direct_absorption_at_10_per_μm_eV": 4.02, "direct_absorption_at_589_nm_per_μm": 0, "efficiency_of_an_ideal_solar_cell_0.5_μm_thick_by_direct_absorption_percent": 0.8}, "ground_state": {"method": "r²SCAN", "program": "our DFT code", "energy_above_hull_meV_per_atom": 0, "magnetic_order_without_4f_moments": "none"}, "notes_on_the_results": {"notes": ["Every transition is moved up by 1.20 eV, which makes the least direct gap 3.16 eV, as in HSE06. The band gap in HSE06 is 3.05 eV, and without phonons nothing is absorbed between the two.", "The transition across r²SCAN's least direct gap, at a point near k = (0.44, 0, 0.17), is forbidden or nearly so: its Kane energy 2|p|²/m is under 0.01 eV. No transition at that point up to 3.0 eV higher has a mean Kane energy of 1 eV.", "Direct absorption that is under 1 per μm, but can still matter in a thick piece, begins at the least direct gap of 3.16 eV.", "Some polarisation reaches 1 per μm at 3.76 eV, and at 3.85 eV all of them do, a spread of 0.09 eV. By axis, it is first reached at 3.76 eV along a, 3.81 eV along b and 3.85 eV along c.", "Up to 10 eV, the mean ε₂, smoothed by 0.1 eV, has peaks of 7.7 at 4.5 eV and 3.7 at 8.9 eV.", "Sunlight (AM1.5G) offers 1.6 mA/cm² above the band gap of 3.05 eV, of which a film 500 nm thick on a mirror, with no reflection at its front, absorbs 0.3 by direct transitions. With only the radiative loss of a perfect absorber with that gap, a film's efficiency would be 0.8%.", "With an empty 5f shell, the real absorption can begin far under HSE06's gap. UO₃'s begins about 1 eV under it (Wei et al., Chem. Sci. 16, 6744, 2025), and uranyl salts absorb from 2.5 eV (Skrodzki et al., Sci. Rep. 8, 11629, 2018), though our HSE06 gives UO₂F₂ a gap of 5.0 eV. If p, d or f levels of uranium form a band edge, spin–orbit coupling mixes them, which can brighten a weak or forbidden transition, though not one that parity forbids, and can shrink the spread between polarisations. The 4f electrons of Ho are held in the core, so every transition from or to them is missing, and the real crystal can absorb light below these onsets. r²SCAN misplaces the f levels of uranium, so the transitions from or to them are unreliable.", "Spin–orbit coupling, which is left out, narrows the least direct gap by an estimated 0.11 eV, and may move the onsets by as much.", "The remaining notes are on the crystal's structure and ground state.", "The ground state's band edges weren't searched for again with spin–orbit coupling, so its gap with that may be too wide."]}, "run_times": {"this_property": ["Our DFT code, HSE06 single point with band energies (9 atoms, 72 k-points, bands at 5 k-points): 50 s on 16 vCPUs (Intel Xeon).", "Our DFT code, r²SCAN single point with independent-particle optics (9 atoms, 144 k-points, 84 bands, k·p interpolation between the k-points): 43 s on 4 vCPUs (Intel Xeon).", "Our DFT code, r²SCAN single point with independent-particle optics (9 atoms, 144 k-points, 1 k-point for the optics, 36 empty bands): 13 s on 4 vCPUs (Intel Xeon).", "Together these used 17 vCPU-minutes."]}}